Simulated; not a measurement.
{"step": "CH3NCH* → CH3N* + CH*", "face": "C54-TiSi₂(111)", "about": "Part of a network of reactions for the thermal atomic layer deposition of TiSi2 on itself. The slab was cut from the crystal at rev-vdW-DF2's lattice (a = 4.805, b = 8.267, c = 8.541 Å), and is 6.9 Å thick, with its lowest 42% of atoms held and Si outermost. In rev-vdW-DF2 it had the lowest surface energy of 26 endings of 9 low-index faces that aren't polar, each in its smallest cell, at chemical potentials midway between those of the film's equilibria with its two neighbouring solids. In rev-vdW-DF2's tests of this slab with Cl, CO and an adatom, a finer k-mesh than the energies' moved an energy of adsorption by up to 0.01 eV (1.1%), a wider cell (where the site was the same) by 0.006 eV (0.5%), and more held layers by 0.04 eV (3.5%), where the percentages are of those energies' mean size. The film is taken to be this form of the crystal, though it may grow in another, or be amorphous.", "method": "Plane-wave PAW DFT in our DFT code. rev-vdW-DF2 made the structures and vibrations, from starts that learned potentials proposed, and r²SCAN+rVV10, optB88-vdW and RPBE are single points on those structures. optB88-vdW is close kin to rev-vdW-DF2, so their agreement shows little, and RPBE has no dispersion, so it binds large fragments too weakly. A star marks what is adsorbed. Each fragment is alone in its cell on a clean face, where a film that grows is crowded and rough. Energies are electronic, with no zero-point energy unless they say so. The slab is Ti24Si48, with its lowest 30 atoms held, in a cell of 1.36 nm² by 22.5 Å, with a dipole correction. Its k-mesh is 2×2 shifted for structures and 3×3 for energies, which are extrapolated from a Gaussian smearing of 0.2 eV. Each energy had a search for lower electronic states. rev-vdW-DF2's also tested for a magnet, and the other methods have spin only where it found one. Wavenumbers are with the slab held still, so by the reduced mass the stretch of a bond to one of its atoms is too low, by up to about half where that atom is much the lighter. Reactants and products are each at their lowest found, and apart, from runs that aren't among those timed here. Atoms count as bonded within 1.22 times the sum of their covalent radii plus 0.1 Å, and hollows of different stacking aren't told apart.", "search": "The learned potential PET-MAD began 18 scans and 40 guesses with the bonds half made, and refined the lowest, which it also tried at 24 other places. Another learned potential climbed from 32 copies of the lowest tops. DFT tried 2 of the lowest paths, and a lower one may exist. Moves between sites and conformers are taken to be faster than the step. One calculator jumped between all these structures, which is the likely cause of any warning on its trajectory's energy.", "known_errors": ["Against 15 barriers of small molecules on Ru, Rh, Ir and NiAl, derived from measurements (three are those of functionals that match molecular beams, one of them RPBE), the mean absolute error was 0.41 eV (46% of the mean size) in rev-vdW-DF2, 0.50 (55%) in r²SCAN+rVV10, 0.35 (39%) in optB88-vdW and 0.16 (18%) in RPBE. On average rev-vdW-DF2 put the 7 from the gas 0.56 eV (77%) too low, the 5 splittings on the surface 0.29 eV (31%) too low and the 3 recombinations 0.28 eV (22%) too high. In rev-vdW-DF2, 29 differences between them of over 0.2 eV (0.87 on average) were 58% off, and 86% had the right sign. So rev-vdW-DF2 missed our pass mark (0.2 eV and 25%, with differences under 50% off and 85% right in sign). RPBE met it. Trends between faces are barely tested. No measured case had a halogen, a precursor or a large ligand, or was on Mo or a silicide.", "A random 162 steps were searched again on PET-MAD alone, about three times as hard and from another seed. In rev-vdW-DF2 its top was over 0.1 eV lower (about 14% of a typical barrier) in 24, and that much higher in 11. Only 10 of the lower ones were converged saddles that lead to the products, and those were at most 0.5 eV lower.", "As a test of the program alone, VASP made r²SCAN+rVV10 single points on the same structures for 1099 steps of smaller fragments without spin. Its barriers differed from our DFT code's by a mean 0.004 eV (0.6% of their mean size), and by at most 0.03."], "outcome": "The top is a saddle that was converged on DFT's forces, with a negative curvature along its mode. DFT relaxations from its two sides gave the structures before and after it. Those could stop at 0.05 eV/Å, so either may be a shelf and no true minimum.", "top_above_the_reactants_eV": {"rev-vdW-DF2": 0.9, "r²SCAN+rVV10": 0.93, "optB88-vdW": 0.93, "RPBE": 0.96, "range": "0.06 eV, 6% of their mean size (0.03 eV without RPBE)"}, "reaction_energy_eV": {"rev-vdW-DF2": -0.4, "r²SCAN+rVV10": -0.42, "optB88-vdW": -0.39, "RPBE": -0.29, "range": "0.13 eV, 35% of their mean size (0.03 eV without RPBE)", "signs": "agree"}, "rates": {"about": "By transition-state theory, at kT/h over the highest in free energy of the top and the two sides, with no tunnelling, diffusion or count of equivalent paths. Where two fragments meet, a constant is per site, and is to be multiplied by both coverages. The adsorbate's atoms vibrate harmonically on a rigid slab, with imaginary modes and those under 50 cm⁻¹ raised to that, which understates the entropy of what is loosely bound.", "°C": [200, 300, 400], "forward": {"rev-vdW-DF2_zero_point_change_to_the_top_eV": -0.1, "rev-vdW-DF2_prefactor_over_the_top_at_300_°C_per_s": "3.6e+13", "log10_rate_constant_per_s": {"rev-vdW-DF2": [4.9, 6.5, 7.6], "r²SCAN+rVV10": [4.6, 6.2, 7.4], "optB88-vdW": [4.6, 6.3, 7.4], "RPBE": [4.3, 6.0, 7.2], "range": [0.6, 0.5, 0.4], "range_without_RPBE": [0.3, 0.3, 0.2]}}, "backward": {"rev-vdW-DF2_zero_point_change_to_the_top_eV": -0.03, "rev-vdW-DF2_prefactor_over_the_top_at_300_°C_per_s": "1.8e+13", "log10_rate_constant_per_s": {"rev-vdW-DF2": [-0.4, 2.1, 3.7], "r²SCAN+rVV10": [-0.9, 1.6, 3.4], "optB88-vdW": [-0.6, 1.9, 3.6], "RPBE": [0.1, 2.4, 4.1], "range": [1.0, 0.8, 0.7], "range_without_RPBE": [0.5, 0.5, 0.3]}}}, "in_rev-vdW-DF2": {"apart": {"CH3NCH*": "C to 1 Si and 1 Ti; N to 1 Si and 1 Ti", "CH3N*": "N to 2 Si and 1 Ti", "CH*": "C to 2 Si and 2 Ti"}, "along_the_path": {"before": {"eV_against_the_top_on_the_structures_mesh": -0.3, "parting_C1–N3_Å": 1.51, "bonded": "C to 2 Si and 2 Ti; N to 1 Si and 1 Ti"}, "top": {"eV_against_the_top_on_the_structures_mesh": 0.0, "parting_C1–N3_Å": 1.94, "bonded": "C to 2 Si and 2 Ti; N to 1 Si and 1 Ti"}, "after": {"eV_against_the_top_on_the_structures_mesh": -0.69, "parting_C1–N3_Å": 2.76, "bonded": "C to 2 Si and 3 Ti; N to 1 Si and 1 Ti"}}, "at_the_top": {"bonds_to_the_slab_Å": {"C1–Si(s)": [1.93, 1.98], "C1–Ti(s)": [2.3, 2.37], "N3–Si(s)": [1.77], "N3–Ti(s)": [2.04]}, "own_bonds_Å": {"C1–H2": 1.1, "N3–C4": 1.46, "C4–H5": 1.1, "C4–H6": 1.1, "C4–H7": 1.1}, "bader_charge_e": -2.22, "bader_charges_e": {"C1": -1.33, "H2": 0.08, "N3": -1.37, "C4": 0.33, "H5": 0.02, "H6": 0.01, "H7": 0.03}, "work_function_eV": {"clean": 4.68, "with_it": 4.25}, "d_band_centre_of_the_bonded_atoms_when_clean_eV": 1.08, "largest_move_of_a_slab_atom_Å": 0.79, "wavenumbers_cm-1": "316i 65 120 172 271 359 467 516 548 773 941 1052 1084 1105 1382 1422 1430 2903 2965 2978 2992", "structure_Å": "C1 0.00 0.00 0.28; H2 0.39 -0.22 1.28; N3 -1.42 1.23 0.78; C4 -1.51 1.75 2.14; H5 -0.50 1.89 2.57; H6 -2.10 1.10 2.80; H7 -1.99 2.75 2.10; Ti(s) -0.35 -1.06 -1.74; Ti(s) -0.56 1.97 -0.91; Si(s) 1.53 0.53 -0.76; Si(s) -1.94 -0.37 0.22"}}, "notes_on_the_results": {"doubts": ["The top moves an atom of the slab by 0.79 Å, so it doesn't simply lie on the face as that was cut."]}, "run_times": ["a search for a fragment's poses with the learned potential PET-MAD (79 atoms): 596 s on 16 vCPUs (AMD EPYC).", "a search for a step's saddles with the learned potential PET-MAD (79 atoms): 391 s on 16 vCPUs (AMD EPYC).", "rev-vdW-DF2 search for a saddle and its ends in our DFT code, with the learned potential PET-MAD choosing the steps (79 atoms): 503 s on 16 vCPUs (AMD EPYC).", "rev-vdW-DF2 relaxation of a slab in our DFT code (72 atoms): 25 s on 16 vCPUs (AMD EPYC).", "rev-vdW-DF2 single point on a slab in our DFT code, with a search for lower electronic states, 3 runs (72 to 79 atoms): 15 to 251 s each on 16 vCPUs (AMD EPYC).", "r²SCAN+rVV10 single point on a slab in our DFT code, with a search for lower electronic states, 2 runs (72 to 79 atoms): 68 to 147 s each on 16 vCPUs (AMD EPYC).", "optB88-vdW single point on a slab in our DFT code, with a search for lower electronic states, 2 runs (72 to 79 atoms): 23 to 44 s each on 16 vCPUs (AMD EPYC).", "RPBE single point on a slab in our DFT code, with a search for lower electronic states, 2 runs (72 to 79 atoms): 31 s each on 16 vCPUs (AMD EPYC).", "searches for saddles and their ends with a learned potential, and not DFT (79 atoms): 13 s on one shared H100.", "rev-vdW-DF2 force constants of an adsorbate by finite differences in our DFT code, 2 runs (79 atoms): 327 to 356 s each on 16 vCPUs (AMD EPYC)."]}